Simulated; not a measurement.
{"formula": "CsSrBiBr6", "space_group": "P312", "property": "refractive index and optical absorption", "method": {"name": "r²SCAN with spin–orbit coupling, by independent particles, with the shift that would give HSE06's gap without the coupling, and without excitons, local fields or phonons", "program": "dft", "known_error": "In our tests it missed 15 measured gaps of compounds of Tl, Pb or Bi by 0.4 eV on average, mostly too low, and eight refractive indices were 4% too high."}, "notes": ["Each transition is smeared by 0.1 eV, which limits how well an onset is placed.", "The remaining notes are on the crystal's structure and ground state.", "Without spin–orbit coupling, the gap in r²SCAN+rVV10 of a compound of Pb, Bi or Po can be far wider than the real one, as it is in PbTe and Bi₂Te₃.", "With spin–orbit coupling a gap in r²SCAN+rVV10 is usually too narrow, so it needn't be nearer the real one than the gap without."], "structure": {"cell": {"a": 7.73, "c": 7.378}, "sites": [["Cs", "1a", 0, 0, 0], ["Sr", "1d", "1/3", "2/3", 0.5], ["Bi", "1f", "2/3", "1/3", 0.5], ["Br", "6l", 0.3896, 0.0161, 0.7309]], "relaxed_in": "r²SCAN+rVV10", "starting_structure": "a calculated one from the Alexandria database"}, "values": {"refractive_index_at_long_wavelengths": 1.88, "electronic_permittivity": 3.52, "refractive_index_at_589_nm": 1.98, "refractive_index_at_589_nm_by_polarisation": {"across c": 1.98, "along c": 1.97}, "birefringence_at_long_wavelengths": 0.002, "birefringence_at_589_nm": 0.004, "abbe_number": 10, "onset_of_direct_absorption_at_1_per_μm_eV": 3.29, "onset_above_band_gap_eV": 0.03, "onset_of_direct_absorption_at_10_per_μm_eV": 3.39, "direct_absorption_at_589_nm_per_μm": 0, "efficiency_of_an_ideal_solar_cell_0.5_μm_thick_by_direct_absorption_percent": 2.3}, "ground_state": {"method": "r²SCAN+rVV10", "program": "dft", "energy_above_hull_meV_per_atom": 56, "magnetic_order": "none"}, "notes_on_the_results": {"notes": ["Every transition is moved up by 0.46 eV, which without the coupling would make the least direct gap 4.37 eV, as in HSE06. The coupling narrows r²SCAN's least direct gap by 1.08 eV, to 2.84 eV, which the shift makes 3.29 eV. It narrows r²SCAN's band gap by 1.09 eV, and the same change turns the 4.35 eV in HSE06 into 3.26 eV.", "All polarisations reach 1 per μm together, at 3.29 eV.", "Up to 10 eV, the mean ε₂, smoothed by 0.1 eV, has 5 peaks, of which the lowest in energy and the most prominent are 3.8 at 3.6 eV, 3.1 at 4.6 eV, 3.0 at 5.3 eV and 3.9 at 6.3 eV.", "Without the coupling, by the same functional and shift, absorption would reach 1 per μm at 4.37 eV, which is 0.02 eV above its band gap of 4.35 eV; the spread between polarisations would be 0.15 eV; the index at 589 nm would be 1.91; the Abbe number would be 17.4; a film's efficiency would be 0.0%."]}, "run_times": {"this_property": ["r²SCAN single point, 2 runs (9 atoms): 7 s (3×3×3 k-mesh) and 12 s (5×5×5 k-mesh) on 4 vCPUs (AMD EPYC).", "r²SCAN single point with band energies, 3 runs (9 atoms, 3×3×3 k-mesh): from 12 s (bands at 19 k-points) to 18 s (bands at 31 k-points) on 4 vCPUs (AMD EPYC), summing to 47 s.", "HSE06 single point with band energies (9 atoms, 3×3×3 k-mesh, bands at 5 k-points): 22 s on 16 vCPUs (AMD EPYC).", "r²SCAN+SOC single point with band energies (9 atoms, 3×3×3 k-mesh, with a search for the band edges over many further k-points): 11 s on 16 vCPUs (AMD EPYC).", "r²SCAN+SOC single point with independent-particle optics (9 atoms, 4×4×4 k-mesh, 16×16×16 k-mesh for the optics, 214 bands): 10 min on 16 vCPUs (AMD EPYC).", "r²SCAN single point with independent-particle optics (9 atoms, 4×4×4 k-mesh, 16×16×16 k-mesh for the optics, 107 bands): 2.9 min on 16 vCPUs (Intel Xeon).", "r²SCAN single point with independent-particle optics (9 atoms, 4×4×4 k-mesh, 107 bands, k·p interpolation between the k-points): 36 s on 4 vCPUs (AMD EPYC).", "Together these used 3.8 vCPU-hours."]}}